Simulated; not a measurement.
{"formula": "CaFeF5", "space_group": "P2_1/c", "property": "effective masses", "method": {"name": "r²SCAN+U without spin–orbit coupling or phonons, as the bare bands' conductivity masses, averaged over each edge's carriers at 300 K", "program": "The DFT code and BoltzTraP2 26.3.1"}, "notes": ["A carrier's mass is the harmonic mean over directions.", "The distance to the next band is the least at one k-point, among the states within 0.1 eV of the edge.", "The moments are held in their order, which a real crystal may have lost at 300 K. Another order, even of nearly the same energy, can halve or double a heavy mass.", "Values are capped at 50 mₑ. A heavier mass is only rough, and the interpolation's noise can make it far too light.", "These masses can depend strongly on the U, and with the same U two codes differed by a quarter in one of our tests. Real carriers in such a crystal may hop as small polarons, which are left out.", "Coordinates of k are in the reciprocal axes of the conventional cell.", "The remaining notes are on the crystal's structure and ground state.", "In our tests on five chlorides and bromides, the gap in r²SCAN with a U was up to 1.5 eV too narrow. We have tested no fluoride, whose gap may be several eV too narrow.", "r²SCAN+U can choose the wrong magnetic order, or give one to a crystal that really has none."], "caution": "Some of these results are doubtful; see the notes after them.", "structure": {"cell": {"a": 5.494, "b": 10.118, "c": 7.601, "beta": 109.79}, "sites": [["Ca", "4e", 0.0308, 0.02, 0.2549], ["Fe", "4e", 0.3934, 0.2457, 0.6], ["F", "4e", 0.104, 0.1196, 0.5551], ["F", "4e", 0.1434, 0.1117, 0.0037], ["F", "4e", 0.3254, 0.64, 0.3615], ["F", "4e", 0.3467, 0.2023, 0.3371], ["F", "4e", 0.3867, 0.6004, 0.8089]], "relaxed_in": "r²SCAN+U (U = 2.5 eV on Fe)", "starting_structure": "a measured one from the Crystallography Open Database"}, "values": {"electron_mass_mₑ": "over 50", "electron_masses_by_direction_mₑ": {"along b": "over 50", "at 35° from a": "over 50", "at 35° from the normal to the ab plane": "over 50"}, "electron_density_of_states_mass_mₑ": 47, "effective_density_of_conduction_states_at_300_K_per_cm3": 8.1e+21, "conduction_bottom_at": "zone-boundary point k = (0.5, 0, −0.5)", "distance_to_the_next_conduction_band_of_its_spin_eV": 0.0, "hole_mass_mₑ": 10, "hole_masses_by_direction_mₑ": {"along b": 4.1, "at 2° from the normal to the bc plane": 23, "at 2° from c": "over 50"}, "hole_density_of_states_mass_mₑ": 11, "effective_density_of_valence_states_at_300_K_per_cm3": 9.6e+20, "valence_top_at": "Γ", "distance_to_the_next_valence_band_of_its_spin_eV": 0.0}, "ground_state": {"method": "r²SCAN+U", "program": "dft", "energy_above_hull_meV_per_atom": 15, "magnetic_order": "antiferromagnetic"}, "notes_on_the_results": {"notes": ["Electrons, whose edge lies at the zone-boundary point k = (0.5, 0, −0.5): 440 mₑ along b, 460 at 35° from a and 690 at 35° from the normal to the ab plane, with a harmonic mean of 510. Their density-of-states mass, with all bands and valleys, is 46.9 mₑ. At the edge's own wavevector, the next band of its spin lies 0.01 eV higher. Among the states within 0.1 eV of the edge, that vertical distance falls to zero.", "Holes, whose edge lies at Γ: 4.08 mₑ along b, 22.8 at 2° from the normal to the bc plane and 150 at 2° from c, with a harmonic mean of 10.1. Their density-of-states mass, with all bands and valleys, is 11.3 mₑ. At the edge's own wavevector, the next band of its spin lies 0.20 eV lower. Among the states within 0.1 eV of the edge, that vertical distance falls to zero."], "on_the_method": {"known_error": "We have no test on magnets or on bands as narrow as its electrons' and holes', whose masses depend strongly on the functional and the U, and whose real carriers often hop as small polarons."}}, "run_times": {"this_property": ["r²SCAN+U single point with band energies, 6 runs (28 atoms, 108 k-points, spin-polarised): from 63 s (bands at 1 k-point) to 3.7 min (bands at 320 k-points) on 16 vCPUs, summing to 15 min.", "BoltzTraP2, band interpolation and Boltzmann transport (28 atoms, 16 bands, 409 irreducible k-points): 6 s on 4 vCPUs (Intel Xeon).", "Together these used 4.0 vCPU-hours."]}}